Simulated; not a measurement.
{"step": "Al(N(CH3)2)3Cl* → Al(N(CH3)2)3* + Cl*", "face": "RuAl(100)", "about": "Part of a network of reactions for the thermal atomic layer deposition of RuAl on itself. The slab was cut from the crystal at rev-vdW-DF2's lattice (a = 2.993 Å), and is 8.8 Å thick, with its lowest 57% of atoms held and Al outermost. In rev-vdW-DF2 it had the lowest surface energy of 8 endings of 5 low-index faces that aren't polar, each in its smallest cell, at chemical potentials midway between those of the film's equilibria with its two neighbouring solids. In rev-vdW-DF2's tests of this slab with Cl, CO and an adatom, a finer k-mesh than the energies' moved an energy of adsorption by up to 0.02 eV (0.9%), a wider cell (where the site was the same) by 0.02 eV (0.9%), and more held layers by 0.02 eV (1.2%), where the percentages are of those energies' mean size.", "method": "Plane-wave PAW DFT in our DFT code. rev-vdW-DF2 made the structures and vibrations, from starts that learned potentials proposed, and r²SCAN+rVV10, optB88-vdW and RPBE are single points on those structures. optB88-vdW is close kin to rev-vdW-DF2, so their agreement shows little, and RPBE has no dispersion, so it binds large fragments too weakly. A star marks what is adsorbed. Each fragment is alone in its cell on a clean face, where a film that grows is crowded and rough. Energies are electronic, with no zero-point energy unless they say so. The slab is Al72Ru54, with its lowest 72 atoms held, in a cell of 1.61 nm² by 27.5 Å, with a dipole correction. Its k-mesh is 2×2 shifted for structures and 3×3 for energies, which are extrapolated from a Gaussian smearing of 0.2 eV. Each energy had a search for lower electronic states. rev-vdW-DF2's also tested for a magnet, and the other methods have spin only where it found one. Wavenumbers are with the slab held still, so by the reduced mass the stretch of a bond to one of its atoms is too low, by up to about half where that atom is much the lighter. Reactants and products are each at their lowest found, and apart, from runs that aren't among those timed here. For a metal complex that any cycle doses, a whole silane, H2, O2, O3 and N2O, that is only among the forms in which it lands from the gas. Atoms count as bonded within 1.22 times the sum of their covalent radii plus 0.1 Å, and hollows of different stacking aren't told apart.", "search": "The learned potential PET-MAD began 18 scans and 40 guesses with the bonds half made, and refined the lowest, which it also tried at 24 other places. Another learned potential climbed from 32 copies of the lowest tops. DFT tried 1 of the lowest paths, and a lower one may exist. Moves between sites and conformers are taken to be faster than the step. One calculator jumped between all these structures, which is the likely cause of any warning on its trajectory's energy.", "known_errors": ["Against 15 barriers of small molecules on Ru, Rh, Ir and NiAl, derived from measurements (three are those of functionals that match molecular beams, one of them RPBE), the mean absolute error was 0.41 eV (46% of the mean size) in rev-vdW-DF2, 0.50 (55%) in r²SCAN+rVV10, 0.35 (39%) in optB88-vdW and 0.16 (18%) in RPBE. On average rev-vdW-DF2 put the 7 from the gas 0.56 eV (77%) too low, the 5 splittings on the surface 0.29 eV (31%) too low and the 3 recombinations 0.28 eV (22%) too high. In rev-vdW-DF2, 29 differences between them of over 0.2 eV (0.87 on average) were 58% off, and 86% had the right sign. So rev-vdW-DF2 missed our pass mark (0.2 eV and 25%, with differences under 50% off and 85% right in sign). RPBE met it. Trends between faces are barely tested. No measured case had a halogen, a precursor or a large ligand, or was on Mo or a silicide.", "In all 26 whole reactions that were checked against tabulated enthalpies (of metal halides, carbonyls and RuO₄), all four methods put the way from the gaseous precursor to the film too far uphill, by a mean 1.6 to 1.9 eV a molecule (47% to 57% of the mean size). Their spread doesn't show this error, and how it's shared among the steps is unknown.", "A random 162 steps were searched again on PET-MAD alone, about three times as hard and from another seed. In rev-vdW-DF2 its top was over 0.1 eV lower (about 14% of a typical barrier) in 24, and that much higher in 11. Only 10 of the lower ones were converged saddles that lead to the products, and those were at most 0.5 eV lower.", "As a test of the program alone, VASP made r²SCAN+rVV10 single points on the same structures for 1099 steps of smaller fragments without spin. Its barriers differed from our DFT code's by a mean 0.004 eV (0.6% of their mean size), and by at most 0.03."], "outcome": "The top is a saddle that was converged on DFT's forces, with a negative curvature along its mode. DFT relaxations from its two sides gave the structures before and after it. Those could stop at 0.05 eV/Å, so either may be a shelf and no true minimum.", "top_above_the_reactants_eV": {"rev-vdW-DF2": 0.93, "r²SCAN+rVV10": 1.01, "optB88-vdW": 0.94, "RPBE": 0.71, "range": "0.30 eV, 33% of their mean size (0.08 eV without RPBE)"}, "reaction_energy_eV": {"rev-vdW-DF2": 0.14, "r²SCAN+rVV10": 0.23, "optB88-vdW": 0.12, "RPBE": -0.22, "range": "0.45 eV, 254% of their mean size (0.11 eV without RPBE)", "signs": "differ, but only by RPBE's"}, "rates": {"about": "By transition-state theory, at kT/h over the highest in free energy of the top and the two sides, with no tunnelling, diffusion or count of equivalent paths. Where two fragments meet, a constant is per site, and is to be multiplied by both coverages. The adsorbate's atoms vibrate harmonically on a rigid slab, with imaginary modes and those under 50 cm⁻¹ raised to that, which understates the entropy of what is loosely bound.", "°C": [200, 300, 400], "forward": {"rev-vdW-DF2_zero_point_change_to_the_top_eV": -0.05, "rev-vdW-DF2_prefactor_over_the_top_at_300_°C_per_s": "1.5e+13", "log10_rate_constant_per_s": {"rev-vdW-DF2": [3.7, 5.4, 6.6], "r²SCAN+rVV10": [2.9, 4.8, 6.0], "optB88-vdW": [3.6, 5.3, 6.5], "RPBE": [6.2, 7.4, 8.3], "range": [3.3, 2.6, 2.3], "range_without_RPBE": [0.8, 0.6, 0.6]}}, "backward": {"rev-vdW-DF2_zero_point_change_to_the_top_eV": 0.02, "rev-vdW-DF2_prefactor_over_the_top_at_300_°C_per_s": "7.0e+11", "log10_rate_constant_per_s": {"rev-vdW-DF2": [3.1, 4.6, 5.7], "r²SCAN+rVV10": [3.3, 4.8, 5.8], "optB88-vdW": [2.8, 4.4, 5.5], "RPBE": [1.8, 3.5, 4.7], "range": [1.5, 1.3, 1.1], "range_without_RPBE": [0.5, 0.4, 0.3]}}}, "in_rev-vdW-DF2": {"apart": {"Al(N(CH3)2)3Cl*": "Al to 1 Al; N to 1 Al (×3)", "Al(N(CH3)2)3*": "Al to 4 Al and 1 Ru; N to 1 Al (×2)", "Cl*": "Cl to 1 Al"}, "along_the_path": {"before": {"eV_against_the_top_on_the_structures_mesh": -0.46, "parting_Al1–Cl29_Å": 2.22, "bonded": "N to 1 Al (×2); Cl to 1 Al"}, "top": {"eV_against_the_top_on_the_structures_mesh": 0.0, "parting_Al1–Cl29_Å": 2.68, "bonded": "Al to 2 Al; N to 1 Al (×2); Cl to 1 Al"}, "after": {"eV_against_the_top_on_the_structures_mesh": -0.82, "parting_Al1–Cl29_Å": 5.19, "bonded": "Al to 4 Al and 1 Ru; N to 1 Al (×2); Cl to 1 Al"}}, "at_the_top": {"bonds_to_the_slab_Å": {"Al1–Al(s)": [2.97, 3.05], "N15–Al(s)": [2.07], "N24–Al(s)": [2.0], "Cl29–Al(s)": [2.29]}, "own_bonds_Å": {"Al1–N6": 1.84, "C2–N6": 1.45, "N6–C7": 1.45, "Al1–N15": 1.97, "C11–N15": 1.48, "N15–C16": 1.49, "Al1–N24": 2.01, "C20–N24": 1.48, "N24–C25": 1.48, "Al1–Cl29": 2.68}, "bader_charge_e": -1.41, "bader_charges_e": {"Al1": 2.14, "C2": 0.35, "N6": -1.35, "C7": 0.36, "C11": 0.28, "N15": -1.49, "C16": 0.28, "C20": 0.29, "N24": -1.49, "C25": 0.29, "Cl29": -0.89}, "work_function_eV": {"clean": 3.39, "with_it": 3.33}, "largest_move_of_a_slab_atom_Å": 0.23, "wavenumbers_cm-1": "47i 59 69 75 79 103 131 137 152 163 180 190 206 222 227 232 235 248 251 270 271 287 308 339 352 363 386 403 452 502 522 535 598 882 888 959 1004 1009 1053 1057 1065 1075 1078 1087 1121 1125 1129 1142 1187 1197 1238 1361 1371 1390 1392 1400 1402 1412 1415 1420 1423 1430 1431 1434 1443 1449 1452 1466 1468 2805 2834 2834 2840 2866 2874 2887 2892 2939 2944 2945 2956 2969 2989 2991 2994 3024 3069", "structure_Å": "Al1 0.00 0.00 2.52; C2 0.58 1.91 4.58; H3 0.38 2.61 3.75; H4 0.07 2.31 5.48; H5 1.67 1.96 4.77; N6 0.13 0.57 4.27; C7 0.51 -0.33 5.34; H8 0.13 0.04 6.31; H9 1.62 -0.43 5.46; H10 0.10 -1.34 5.20; C11 -0.79 -2.82 2.82; H12 -0.92 -2.70 3.91; H13 -1.75 -2.63 2.33; H14 -0.51 -3.88 2.63; N15 0.27 -1.93 2.29; C16 1.55 -2.46 2.82; H17 2.40 -1.88 2.47; H18 1.55 -2.46 3.93; H19 1.67 -3.52 2.50; C20 -2.12 1.84 2.74; H21 -2.03 1.83 3.84; H22 -1.39 2.54 2.32; H23 -3.13 2.21 2.47; N24 -1.93 0.47 2.20; C25 -2.94 -0.35 2.91; H26 -3.03 -1.34 2.45; H27 -2.67 -0.47 3.97; H28 -3.92 0.14 2.84; Cl29 2.61 0.61 2.42; Al(s) -1.95 0.37 0.20; Al(s) 0.26 -1.86 0.21; Al(s) 2.42 0.37 0.14"}}, "notes": ["Whatever has over nine atoms other than H is in a wider cell than the rest. Each energy is taken against its own cell's clean slab."], "run_times": ["a search for a fragment's poses with the learned potential PET-MAD (155 atoms): 2,563 s on 16 vCPUs (Intel Xeon).", "a search for a step's saddles with the learned potential PET-MAD (155 atoms): 1,586 s on 16 vCPUs (AMD EPYC).", "rev-vdW-DF2 search for a saddle and its ends in our DFT code, with the learned potential PET-MAD choosing the steps (155 atoms): 979 s on 16 vCPUs (AMD EPYC).", "rev-vdW-DF2 relaxation of a slab in our DFT code (126 atoms): 84 s on 16 vCPUs (AMD EPYC).", "rev-vdW-DF2 single point on a slab in our DFT code, with a search for lower electronic states, 3 runs (126 to 155 atoms): 52 to 442 s each on 16 vCPUs (AMD EPYC).", "r²SCAN+rVV10 single point on a slab in our DFT code, with a search for lower electronic states, 2 runs (126 to 155 atoms): 325 to 381 s each on 16 vCPUs (AMD EPYC, Intel Xeon).", "optB88-vdW single point on a slab in our DFT code, with a search for lower electronic states, 2 runs (126 to 155 atoms): 91 to 100 s each on 16 vCPUs (AMD EPYC).", "RPBE single point on a slab in our DFT code, with a search for lower electronic states, 2 runs (126 to 155 atoms): 63 to 120 s each on 16 vCPUs (AMD EPYC, Intel Xeon).", "searches for saddles and their ends with a learned potential, and not DFT (155 atoms): 40 s on one shared H100.", "rev-vdW-DF2 force constants of an adsorbate by finite differences in our DFT code, 5 runs (155 atoms): 914 to 2,519 s each on 16 vCPUs (AMD EPYC)."]}